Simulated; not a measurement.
{"formula": "AlSe", "space_group": "R3m", "property": "effective masses", "method": {"name": "r²SCAN+rVV10 without spin–orbit coupling or phonons, as the bare bands' conductivity masses, averaged over each edge's carriers at 300 K", "program": "The DFT code and BoltzTraP2 26.3.1", "known_error": "In our tests against HSE06 with spin–orbit coupling, r²SCAN's mean masses were 8% off for the electrons of 12 semiconductors and 13% off for the holes of nine, which were mostly too light."}, "notes": ["A carrier's mass is the harmonic mean over directions.", "The distance to the next band is the least at one k-point, among the states within 0.1 eV of the edge.", "Coordinates of k are in the reciprocal axes of the conventional cell.", "The remaining notes are on the crystal's structure and ground state.", "The gap in r²SCAN+rVV10 is typically 20 to 30% too narrow, by our tests."], "caution": "The crystal's structure or ground state is in some doubt; see the notes after the results.", "values": {"electron_mass_mₑ": 0.48, "electron_masses_by_direction_mₑ": {"in the ab plane": 0.43, "along c": 0.61}, "electron_density_of_states_mass_mₑ": 1.3, "effective_density_of_conduction_states_at_300_K_per_cm3": 3.6e+19, "conduction_bottom_at": "zone-boundary point k = (0.5, 0, 0.5)", "distance_to_the_next_conduction_band_eV": 1.32, "hole_mass_mₑ": 0.55, "hole_masses_by_direction_mₑ": {"in the ab plane": 3.2, "along c": 0.21}, "hole_density_of_states_mass_mₑ": 1.5, "effective_density_of_valence_states_at_300_K_per_cm3": 4.6e+19, "valence_top_at": "zone-boundary point k = (0, 0, 1.5)", "distance_to_the_next_valence_band_eV": 1.38}, "structure": {"cell": {"a": 3.747, "c": 24.663}, "sites": [["Al", "3a", 0, 0, 0], ["Al", "3a", 0, 0, 0.1045], ["Se", "3a", 0, 0, 0.2869], ["Se", "3a", 0, 0, 0.4843]], "relaxed_in": "r²SCAN+rVV10", "starting_structure": "a calculated one, made by putting other elements into a structure from the Materials Project or the Crystallography Open Database and relaxing it with the learned potential PET-OMat"}, "ground_state": {"method": "r²SCAN+rVV10", "program": "dft", "energy_above_hull_meV_per_atom": 11, "magnetic_order": "none"}, "notes_on_the_results": {"notes": ["The remaining notes are on the crystal's structure and ground state.", "Only estimates put some other structures of this formula higher, so one may still be lower. They rest on stored DFT results in the DFT code's r²SCAN, shifted by a fit to the scale of the DFT code's r²SCAN+rVV10. Only the shift depends on structures that a learned potential relaxed."]}, "run_times": {"this_property": ["r²SCAN+rVV10 single point with band energies, 6 runs (4 atoms, 100 k-points): from 8 s (bands at 66 k-points) to 16 s (bands at 320 k-points) on 4 vCPUs (AMD EPYC), summing to 70 s.", "BoltzTraP2, band interpolation and Boltzmann transport (4 atoms, 2 bands, 685 irreducible k-points): 33 s on 4 vCPUs (AMD EPYC).", "Together these used 6.9 vCPU-minutes."]}}